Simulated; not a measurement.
{"material": "R-3c Ga₂O₃(01-12) on Im-3m Nb(100)", "what": "A dielectric film's permittivity, and the inverse capacitance of its ideal interface, calculated in r²SCAN+rVV10", "check_against_measurements": "The interface capacitance from this method failed its check against measurements, so it is only an ideal, abrupt interface's and shouldn't be taken for a real device's. On six measured capacitors it did worse than guessing, being about 60 m²/F too low for two of amorphous Al₂O₃, for which sapphire stood in, and from 7 too low to 9 too high for the others. The permittivities were far better than guessing, but also missed the bars that were set beforehand: the static one through a few crystals with soft modes, and the electronic one narrowly.", "cell": {"method": "Both lattices are from r²SCAN+rVV10 in VASP, and the electrode is strained to fit the film. This is the pair's smallest fit, whose faces needn't be those that would grow. The learned potential PET-MAD, with D3's dispersion, relaxed 32 placings and chose the endings and how the two lie. r²SCAN+rVV10 in our DFT code then relaxed the stack to 0.01 eV/Å, within any symmetry that it nearly had, and with the electrode's last 3 Å held where that potential left it. The DFT runs have no spin. It wasn't searched for unstable modes, and nothing tests whether the two would react.", "film": {"bulk_lattice_lengths_A": [4.985, 4.985, 13.421], "atoms": 120, "thickness_between_outer_atoms_A": 20.5, "plane_at_the_interface_before_relaxing": "4 Ga and 4 O"}, "electrode": {"bulk_lattice_lengths_A": [3.294, 3.294, 3.294], "atoms": 30, "thickness_between_outer_atoms_A": 8.3, "plane_at_the_interface_before_relaxing": "5 Nb", "strain_in_the_plane": "+2.1% and −4.3%"}, "shortest_distance_across": "2.10 Å, from the electrode's Nb to the film's O"}, "definitions": "The permittivity is along the film's normal. For a film of thickness t, 1/C per area is t/(ε ε₀) plus this one interface's inverse capacitance, and a capacitor's other interface adds its own. t counts from where the film would begin if all its atoms had the density of its middle, and each Å by which that plane is moved into the film adds 11.29/ε m²/F. A negative value only means that the film acts thinner than t. The added oxide thickness is the same quantity in Å of SiO₂. The electrode's imperfect screening is included. A small part of that, the Fermi level's rise within its bands, was worked out from its levels outside the program. Here t counts from 1.04 Å above the electrode's highest atom. Our DFT code's own output counts t from the input's dielectric_boundary, midway between the two sides, and lacks that small part, so it prints another value.", "with_relaxed_ions": {"method": "r²SCAN+rVV10, on 4×4 k-points with 0.15 eV of Gaussian smearing. A charged sheet over the film draws in 3×10¹² holes per cm², and the values come from a straight line through the potential's change in the film. The ions relax in its field, at 0 K, with the film free along its normal and in shear but clamped in its plane. Constant forces cancel those that the first relaxation left. Electrons were tried first, with frozen ions, and gave no value.", "program": "Our DFT code (PAW, 500 eV)", "known_error": "The permittivity was a median of 4% from measurements at room temperature, on 39 crystals, but four of the five measured above 30 came out 18 to 110% too high. The inverse capacitance failed its check, and in trials on about 40 stacks a thicker film, a tighter relaxation or an electrode's finer k-mesh moved it by up to 0.8 m²/F, but for one that then fell into another structure.", "warnings": ["Some of these results are doubtful; see the notes after them."], "errors_from_the_lines_bend_and_any_leak_alone": {"permittivity": 0.07, "inverse_capacitance_m2_per_F": 0.05}, "static_permittivity": 13.6, "inverse_interface_capacitance_m2_per_F": -1.4, "added_oxide_thickness_A": -0.5, "notes_on_the_results": {"warnings": ["The gate stack's results may be far off because 0.2% of the carriers leaked into the film. Try fewer carriers or a smaller smearing width. If the film atoms closest to the channel are conducting, move dielectric_boundary past them."]}}, "with_frozen_ions": {"method": "r²SCAN+rVV10, on 4×4 k-points with 0.15 eV of Gaussian smearing. A charged sheet over the film draws in 3×10¹² holes per cm², and the values come from a straight line through the potential's change in the film. The ions are frozen. Electrons were tried first, with frozen ions, and gave no value.", "program": "Our DFT code (PAW, 500 eV)", "known_error": "The permittivity was 5% too high on average, against 36 measured crystals. This inverse capacitance wasn't compared with measurements. A k-mesh twice as fine moved it by up to 0.3 m²/F on ten electrodes. VASP repeated it within 0.5 on five of the six stacks that had a value in both codes.", "errors_from_the_lines_bend_and_any_leak_alone": {"permittivity": 0.02, "inverse_capacitance_m2_per_F": 0.1}, "electronic_permittivity": 4.04, "inverse_interface_capacitance_m2_per_F": -1.5, "added_oxide_thickness_A": -0.5}, "bulk_crystal": {"method": "The dielectric response of the film's bulk crystal in r²SCAN+rVV10, along the film's normal, at 0 K and in a fixed cell", "program": "our DFT code", "known_error": "Against measurements, the electronic value was 5% too high on average (41 crystals). The static one was a median of 5% off (43), but up to 60% too high where a mode is soft, and over three times too high in rutile.", "pressure_at_this_lattice_GPa": -1.2, "static_permittivity": 13.9, "electronic_permittivity": 4.04}, "structure": {"about": "As relaxed above. The first 120 atoms are the film's.", "cell_in_the_plane_A": [[4.985, 5.32], [-4.985, 5.32]], "symbols": "O O Ga Ga O O Ga Ga O O O O Ga Ga O O Ga Ga O O O O Ga Ga O O Ga Ga O O O O Ga Ga O O Ga Ga O O O O Ga Ga O O Ga Ga O O O O Ga Ga O O Ga Ga O O O O Ga Ga O O Ga Ga O O O O Ga Ga O O Ga Ga O O O O Ga Ga O O Ga Ga O O O O Ga Ga O O Ga Ga O O O O Ga Ga O O Ga Ga O O O O Ga Ga O O Ga Ga O O Nb Nb Nb Nb Nb Nb Nb Nb Nb Nb Nb Nb Nb Nb Nb Nb Nb Nb Nb Nb Nb Nb Nb Nb Nb Nb Nb Nb Nb Nb", "positions_A": "-1.46 6.42 36.29; -0.46 9.08 36.29; 0.13 5.54 35.88; 2.95 2.88 35.88; 1.82 4.35 35.32; 1.26 1.69 35.32; -2.24 5.84 34.51; 0.33 8.50 34.51; 4.50 5.11 34.07; -1.42 7.77 34.07; 1.05 3.33 32.73; -2.97 5.99 32.73; -2.21 7.90 32.35; 0.29 10.56 32.35; -0.69 6.70 31.58; 3.77 4.04 31.58; 0.28 8.17 30.84; -2.20 5.51 30.84; 2.02 2.09 30.51; 1.05 4.75 30.51; -1.45 5.67 29.08; -0.47 8.33 29.08; 0.29 10.23 28.74; -2.20 7.57 28.74; 1.80 3.72 27.98; 1.27 1.06 27.98; 2.78 5.19 27.22; 0.29 7.84 27.22; -0.47 9.75 26.88; -1.45 7.09 26.88; 1.05 2.68 25.46; -2.96 5.34 25.46; -2.20 7.25 25.12; 0.29 9.90 25.12; -0.69 6.05 24.36; -1.22 8.71 24.36; 0.29 7.52 23.60; 2.78 4.86 23.60; -2.96 6.76 23.26; 1.04 4.11 23.27; 3.54 5.02 21.84; -0.46 7.68 21.84; 0.29 9.58 21.50; -2.20 6.92 21.51; 1.82 3.09 20.77; -3.71 5.72 20.75; 2.79 4.53 19.97; 0.27 7.20 19.96; -0.45 9.10 19.63; -1.47 6.44 19.65; 1.05 2.09 18.31; 2.04 4.70 18.12; -2.34 6.57 17.88; 0.34 9.28 17.87; -0.72 5.31 17.26; -1.21 8.02 17.27; 0.12 6.76 16.52; 2.96 4.20 16.37; -3.03 6.46 15.91; 0.85 3.50 15.83; 3.53 6.42 36.29; -0.46 3.77 36.29; 0.13 0.22 35.88; -2.04 2.88 35.88; -3.17 4.35 35.32; 1.26 7.01 35.32; 2.75 5.84 34.51; 0.33 3.18 34.51; -0.49 5.11 34.07; -1.42 2.45 34.07; 1.05 8.65 32.73; 2.02 5.99 32.73; 2.78 7.90 32.35; 0.29 5.24 32.35; -0.69 1.38 31.58; -1.22 4.04 31.58; 0.28 2.85 30.84; 2.79 5.51 30.84; 2.02 7.41 30.51; -3.93 4.75 30.51; 3.54 5.67 29.08; -0.47 3.01 29.08; 0.29 4.91 28.74; 2.78 7.57 28.74; -3.18 3.72 27.98; 1.27 6.38 27.98; -2.20 5.19 27.22; 0.29 2.53 27.22; -0.47 4.43 26.88; 3.54 7.09 26.88; 1.05 8.00 25.46; 2.03 5.34 25.46; 2.78 7.24 25.12; 0.29 4.59 25.12; 4.29 6.05 24.36; -1.22 3.39 24.36; 0.29 2.20 23.60; -2.20 4.86 23.60; 2.02 6.76 23.26; 1.05 9.42 23.26; -1.44 5.02 21.85; -0.47 2.35 21.85; 0.29 4.27 21.51; 2.77 6.92 21.50; 1.81 8.39 20.72; 1.26 5.73 20.70; -2.19 4.55 19.98; 0.28 1.87 20.02; -0.47 3.77 19.67; 3.53 6.41 19.65; 1.07 7.36 18.18; -2.95 4.70 18.17; 2.80 6.57 17.90; 0.33 3.83 17.92; 4.32 5.43 17.14; -1.18 2.67 17.18; 0.07 1.61 15.93; -2.05 4.07 16.30; 2.04 6.39 15.84; 1.04 8.98 15.87; 1.50 4.97 6.00; 0.51 7.11 7.51; 1.51 4.98 9.16; 0.52 7.17 10.88; 1.54 4.99 12.42; 0.85 7.46 14.24; -0.49 9.23 6.00; 3.50 6.04 7.51; -0.48 9.24 9.16; 3.53 6.06 10.90; -0.47 9.27 12.48; 3.23 5.85 14.20; 0.51 1.78 6.00; -0.49 3.91 7.51; 0.51 1.79 9.17; -0.48 3.94 10.89; 0.47 1.82 12.59; -0.27 4.19 14.19; -1.49 6.03 6.00; 2.50 2.85 7.51; -1.50 6.05 9.17; 2.52 2.82 10.90; -1.41 6.14 12.49; -2.59 8.05 14.28; -2.48 2.84 6.00; -3.48 4.98 7.51; -2.48 2.86 9.17; -3.47 5.03 10.90; -2.40 2.93 12.52; -3.33 5.05 14.25"}, "run_times": ["structure search with the learned potential PET-MAD and D3 (150 atoms): 806 s on 16 vCPUs (AMD EPYC).", "r²SCAN+rVV10 relaxation of the stack in our DFT code (150 atoms): 1,311 s on 32 vCPUs (AMD EPYC).", "r²SCAN+rVV10 gating of the stack with frozen ions in our DFT code, 2 runs (150 atoms): 587 to 669 s each on 32 vCPUs (AMD EPYC).", "r²SCAN+rVV10 gating of the stack with relaxed ions in our DFT code (150 atoms): 1,729 s on 60 vCPUs (AMD EPYC).", "r²SCAN+rVV10 dielectric response of the bulk crystal in our DFT code (10 atoms): 63 s on 16 vCPUs (AMD EPYC)."]}